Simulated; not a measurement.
{"formula": "Fr3Na(O2)4", "space_group": "I-42m", "property": "refractive index and optical absorption", "method": {"name": "r²SCAN by independent particles, moved to HSE06's gap, without excitons, local fields, phonons or spin–orbit coupling", "program": "dft", "known_error": "We have no test on magnets, and in our tests on 54 other crystals with direct gaps over 1.2 eV, it missed the refractive index measured below the gap by 3% on average."}, "notes": ["The onsets share the error of HSE06's gap. We have no test on such magnets, and in our tests on 44 magnetic insulators of 3d metals HSE06 missed the measured gap by 0.7 eV on average.", "Coordinates of k are in the reciprocal axes of the conventional cell.", "The remaining notes are on the crystal's structure and ground state.", "Nearly all the compounds of Fr from which the hull is built are copies of like elements' compounds, so a missing competing phase is likelier than usual.", "Where the moments lie on non-metals, the gap in r²SCAN can be far narrower than a hybrid functional's.", "r²SCAN can choose the wrong magnetic order, or give one to a crystal that really has none."], "caution": "Some of these results are doubtful; see the notes after them.", "structure": {"cell": {"a": 8.034, "c": 8.435}, "sites": [["Fr", "2a", 0, 0, 0], ["Fr", "4d", 0, 0.5, 0.25], ["Na", "2b", 0, 0, 0.5], ["O", "8i", 0.1485, 0.1485, 0.3142], ["O", "8i", 0.2287, 0.2287, 0.4299]], "relaxed_in": "r²SCAN", "starting_structure": "a guess, made by putting other elements into another crystal's structure, with its cell estimated from like compounds, by learned potentials and a fit to DFT's volumes"}, "values": {"refractive_index_at_long_wavelengths": 1.57, "electronic_permittivity": 2.46, "refractive_index_at_589_nm": 1.61, "refractive_index_at_589_nm_by_polarisation": {"across c": 1.6, "along c": 1.63}, "birefringence_at_long_wavelengths": 0.036, "birefringence_at_589_nm": 0.036, "abbe_number": null, "onset_of_direct_absorption_at_1_per_μm_eV": 2.55, "onset_above_band_gap_eV": 0.04, "onset_of_direct_absorption_at_10_per_μm_eV": 7.06, "direct_absorption_at_589_nm_per_μm": 0, "efficiency_of_an_ideal_solar_cell_0.5_μm_thick_by_direct_absorption_percent": 7.7}, "ground_state": {"method": "r²SCAN", "program": "dft", "energy_above_hull_meV_per_atom": 42, "magnetic_order": "antiferromagnetic", "kind_of_order_is_decided_in_this_method": false}, "notes_on_the_results": {"notes": ["Every transition is moved up by 1.73 eV, which makes the least direct gap 2.53 eV, as in HSE06. The band gap in HSE06 is 2.51 eV, and without phonons nothing is absorbed between the two.", "The transition across r²SCAN's least direct gap, at the zone-boundary point k = (0.5, 0, 0.5), is forbidden or nearly so: its Kane energy 2|p|²/m is under 0.01 eV. No transition at that point up to 3.0 eV higher has a mean Kane energy of 1 eV.", "The polarisations' onsets lie close together: their spread, from where one reaches 1 per μm to where all do, is 0.01 eV.", "Up to 10 eV, the mean ε₂, smoothed by 0.1 eV, has 5 peaks, of which the lowest in energy and the most prominent are 0.50 at 2.7 eV, 0.39 at 4.3 eV, 3.6 at 7.3 eV and 0.94 at 7.9 eV.", "The mean index rises by 0.1601 from 656 to 486 nm, for an Abbe number of 3.8, which doesn't count, since the crystal absorbs at or near those wavelengths.", "Sunlight (AM1.5G) offers 6.1 mA/cm² above the band gap of 2.51 eV, of which a film 500 nm thick on a mirror, with no reflection at its front, absorbs 3.8. With only the radiative loss of a perfect absorber with that gap, a film's efficiency would be 7.7%. That is as uncertain as the absorption near the edge.", "The shift exceeds the gap that it corrects, so the strength of the absorption near the edge is uncertain. Where that absorption is strong, the index is uncertain too, even at long wavelengths. In a magnet one shift for all transitions is crude, and those within an ion's own shell, which colour many such crystals, are missing.", "The order of its spins splits polarisations that the given structure makes alike, so the spread of the onsets is unsure, and the birefringence may owe something to that order.", "The remaining notes are on the crystal's structure and ground state.", "Started from a learned potential's guess instead, DFT relaxes the crystal into another form, with space group I4/mmm and 22.48 Å³ per atom, which is 31 meV per atom lower, and which the energy above the hull doesn't count.", "The magnetic order is undecided, since the lowest states are too close to rank with confidence.", "The gap depends on the order: in r²SCAN and on the same k-points, another state, with a net moment of 2.0 μB per formula unit, has a gap that is 0.20 eV narrower."]}, "run_times": {"this_property": ["HSE06 single point with band energies (12 atoms, 3×3×3 k-mesh, bands at 4 k-points, spin-polarised): 61 s on 32 vCPUs (Intel Xeon).", "r²SCAN single point with independent-particle optics, 2 runs (12 atoms, 192 k-points, spin-polarised): 30 s (1 k-point for the optics, 18 empty bands) and 8.9 min (52 empty bands, k·p interpolation between the k-points) on 16 vCPUs (AMD EPYC).", "Together these used 3.0 vCPU-hours."]}}